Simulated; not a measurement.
{"formula": "Cs2SbBr6Cl", "space_group": "Fm-3m", "property": "orbital make-up of the electronic states", "method": {"name": "r²SCAN+rVV10, with Löwdin's projections of the states", "program": "our DFT code", "known_error": "In our tests on 61 crystals, our DFT code and VASP agreed within 0.05 eV on a centre and 1 point on a share nine times in ten, but another choice of orbitals often changes a share by 10 to 60% of itself, and typically moves a centre by 0.1 eV, or by 0.3 for an early metal's d and 0.7 for a metal's p."}, "notes": ["Our DFT code projects the states on free atoms' orbitals, made orthogonal by Löwdin's method, and our own script averages over energy, so counts and shares are approximate.", "A shell's centre is the mean energy of the middle 80% of its filled states, over all its element's atoms, and its marks are the means around their 10% and 90% points. Its count includes its share of the bonds, so a formally empty shell has one too.", "Energies are from the valence-band top, and states are counted down to −17 eV. A shell may have gaps between its marks, so its centre is a mean and needn't be a level. Weight in a distant band can pull a mark far out, and the centre too.", "The shares of the highest filled and the lowest empty state are means over any states that are degenerate with them. Those within 0.3 eV can differ, since a flatter band nearby can outweigh that state.", "The rest of the states lies in shells that aren't named, such as most elements' outer s, or in no orbital, as between the atoms. Most metals' empty p shells aren't projected on, so their neighbours' counts and shares take in part of that weight.", "The empty d shell of Cs isn't projected on, so the other atoms' shares take in part of that weight.", "These states are calculated without spin–orbit coupling, which would split Br 4p, Cs 5p and Sb 5p."], "caution": "The crystal's structure or ground state is in some doubt; see the notes after the results.", "values": {"filled_shells": {"Cs 5p": {"electrons_per_atom": 6.0, "centre_eV": -7.67, "lower_mark_eV": -7.7, "upper_mark_eV": -7.6}, "Sb 5s": {"electrons_per_atom": 1.5, "centre_eV": -9.88, "lower_mark_eV": -15.6, "upper_mark_eV": -5.7}, "Sb 5p": {"electrons_per_atom": 2.4, "centre_eV": null, "lower_mark_eV": null, "upper_mark_eV": -2.5}, "Br 4p": {"electrons_per_atom": 5.4, "centre_eV": -2.26, "lower_mark_eV": -4.3, "upper_mark_eV": -1.2}, "Cl 3p": {"electrons_per_atom": 5.5, "centre_eV": -1.22, "lower_mark_eV": -3.5, "upper_mark_eV": -0.2}}, "shares_within_0.3_eV_of_the_valence_band_top_percent": {"Cl 3p": 64, "Br 4p": 32, "Sb 5p": 2, "the rest": 2}, "shares_within_0.3_eV_of_the_conduction_band_bottom_percent": {"Br 4p": 64, "Sb 5s": 25, "Cl 3p": 7, "Sb 5p": 1, "the rest": 4}, "shares_of_the_highest_filled_state_percent": {"Cl 3p": 65, "Br 4p": 33, "the rest": 2}, "shares_of_the_lowest_empty_state_percent": {"Br 4p": 68, "Sb 5s": 27, "the rest": 5}}, "structure": {"cell": {"a": 11.29}, "sites": [["Cs", "8c", 0.25, 0.25, 0.25], ["Sb", "4a", 0, 0, 0], ["Br", "24e", 0.2319, 0, 0], ["Cl", "4b", 0.5, 0.5, 0.5]], "relaxed_in": "r²SCAN+rVV10", "starting_structure": "a calculated one from the Alexandria database"}, "ground_state": {"method": "r²SCAN+rVV10", "program": "our DFT code", "energy_above_hull_meV_per_atom": 80, "magnetic_order": "none"}, "notes_on_the_results": {"notes": ["Part of Sb 5p lies far down, among the s bands, which pull its lower mark down to −14.8 eV, and can pull its centre too, which comes out at −6.06 eV, so neither is given as a value.", "The highest energy at which Cs 5p holds most of the states is −7.59 eV, and the next band begins 2.70 eV above that.", "The remaining notes are on the crystal's structure and ground state.", "In r²SCAN+rVV10, a gap as narrow as this crystal's is often half the real one, or less."]}, "run_times": {"this_property": ["Our DFT code, r²SCAN+rVV10 single point with density of states (10 atoms, 5×5×5 k-mesh, 9×9×9 k-mesh for the density of states): 8 s on 16 vCPUs (AMD EPYC)."]}}